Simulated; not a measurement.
{"formula": "NaPb2MoF8", "space_group": "P2/m", "property": "Bader charges", "method": {"name": "r²SCAN+U (U = 2.7 eV on Mo), with Bader's analysis of the density", "program": "our DFT code", "known_error": "In our tests on over 100 crystals, our DFT code's and VASP's mean charges of an element differed by 0.01 e in the median, and by about 0.3 e at most, in perchlorates, where our DFT code's match a calculation with all the electrons."}, "notes": ["A Bader charge is not an oxidation state: in a salt it's usually smaller, and in an alloy it also counts how the atoms share the space.", "Our own script averages the atoms' charges, and gives any maximum of the density on a bond between two like atoms of a non-metal or metalloid to those atoms.", "The values leave out spin–orbit coupling.", "The remaining notes are on the crystal's structure and ground state.", "The gap in r²SCAN+U may be too narrow, but a U on Mo or W can also open a gap in a crystal that is really a metal.", "r²SCAN+U can choose the wrong magnetic order, or give one to a crystal that really has none."], "values": {"mean_charges_e": {"Na": 0.92, "Pb": 1.63, "Mo": 2.18, "F": -0.79}, "mean_basin_volumes_Å3": {"Na": 9.4, "Pb": 21.1, "Mo": 13.0, "F": 15.3}}, "structure": {"cell": {"a": 4.346, "b": 7.735, "c": 5.638, "beta": 95.47}, "sites": [["Na", "1a", 0, 0, 0], ["Pb", "2l", 0.5, 0.2476, 0.5], ["Mo", "1b", 0, 0.5, 0], ["F", "2m", 0.4288, 0, 0.25], ["F", "2n", 0.4141, 0.5, 0.2115], ["F", "4o", 0.0597, 0.29, 0.7706]], "relaxed_in": "r²SCAN+U (U = 2.7 eV on Mo)", "starting_structure": "a calculated one from the Alexandria database"}, "ground_state": {"method": "r²SCAN+U", "program": "our DFT code", "energy_above_hull_meV_per_atom": 44, "magnetic_order": "antiferromagnetic"}, "run_times": {"this_property": ["Our DFT code, r²SCAN+U single point with Bader charges (24 atoms, 105 k-points, spin-polarised): 25 s on 16 vCPUs (Intel Xeon)."]}}